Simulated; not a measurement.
{"formula": "Nb14VPt", "space_group": "P4/mmm", "property": "Bader charges", "method": {"name": "r²SCAN, with Bader's analysis of the density", "program": "our DFT code", "known_error": "In our tests on over 100 crystals, our DFT code's and VASP's mean charges of an element differed by 0.01 e in the median, and by about 0.3 e at most, in perchlorates, where our DFT code's match a calculation with all the electrons."}, "notes": ["Sites are numbered by element in the order of the structure's list, and are given only where an element's atoms differ by 0.05 e or more.", "A Bader charge is not an oxidation state: in a salt it's usually smaller, and in an alloy it also counts how the atoms share the space.", "Our own script averages the atoms' charges, and gives any maximum of the density on a bond between two like atoms of a non-metal or metalloid to those atoms.", "Electrons between the atoms, as in an electride, count as an atom's unless the density has a maximum there.", "The values leave out spin–orbit coupling.", "The remaining notes are on the crystal's structure and ground state.", "r²SCAN can give a metal moments that are too large, or that the real one lacks, and can choose the wrong order."], "structure": {"cell": {"a": 6.542, "c": 6.545}, "sites": [["Nb", "1a", 0, 0, 0], ["Nb", "1c", 0.5, 0.5, 0], ["Nb", "2e", 0, 0.5, 0.5], ["Nb", "2f", 0, 0.5, 0], ["Nb", "8r", 0.248, 0.248, 0.2514], ["V", "1b", 0, 0, 0.5], ["Pt", "1d", 0.5, 0.5, 0.5]], "relaxed_in": "r²SCAN", "starting_structure": "a calculated one from the Alexandria database"}, "values": {"mean_charges_e": {"Nb": 0.11, "V": 0.27, "Pt": -1.85}, "charges_of_unlike_sites_e": {"Nb1": -0.12, "Nb2": 0.06, "Nb3": 0.03, "Nb4": 0.06, "Nb5": 0.18}, "mean_basin_volumes_Å3": {"Nb": 17.4, "V": 13.7, "Pt": 23.2}}, "ground_state": {"method": "r²SCAN", "program": "our DFT code", "energy_above_hull_meV_per_atom": 9, "magnetic_order": "antiferromagnetic"}, "run_times": {"this_property": ["Our DFT code, r²SCAN single point with Bader charges (32 atoms, 7×7×7 k-mesh, spin-polarised): 2.4 min on 16 vCPUs (AMD EPYC)."]}}